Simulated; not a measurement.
{"material": "amorphous B₁O₁.₂₉N₀.₁₄ on Si", "family": "amorphous insulators on silicon, germanium and other cubic channels", "design": {"channel": "Si", "host": "B", "guest": null, "share": 0.3, "nitrogen": 0.1}, "what": "one periodic stack of amorphous B₁O₁.₂₉N₀.₁₄ and Si(001), with two interfaces", "formula": "B60N10O91Si88", "method": "A stack is periodic, with two abrupt interfaces on Si(001), and has no native oxide, interlayer, hydrogen or fixed charge. The insulator has just enough extra anions to take the electrons of the faces' cut bonds. The insulator was melted and quenched between the faces by the learned potential PET-MAD, with every mass set to 25 u, under restraints that keep the channel whole, its back bonds free of anions, the anions apart and the film unpolarised. Then r²SCAN relaxed it for up to about eight steps at one k-point, with the channel's inner planes held, and lined up the two sides by the potentials at their atoms. The insulator's edges are medians over 6 cells of the glass alone, which PET-MAD quenched and r²SCAN relaxed. They are from PBE0 with 1/ε∞ of exact exchange, in one snapshot of PET-MAD's zero-point and 300 K vibrations. The channel's edges are HSE06's at r²SCAN's lattice, with the valence edge raised as spin–orbit coupling raises r²SCAN's. The code is our DFT code, but for the channel's lattice and spin–orbit shift and the glass's ε∞, which are VASP's.", "check_against_measurements": {"summary": "This method failed its check, against internal photoemission from one group on 12 channels and photoemission from seven groups on silicon. Between channels, a change in the insulator's conduction edge over the channel's valence edge was 0.68 eV off (root mean square), where 0.5 was allowed and predicting no change gives 0.70. A change of insulator was 0.69 eV off for electrons, against 0.64, and 0.87 for holes, against 0.92. Without silica, both were about twice as far off as predicting no change. Against internal photoemission, the conduction edges of insulators other than silica lay 0.5 eV too low on silicon, on average, and 0.5 eV too high on germanium. Barriers for holes were 0.7 eV too high on average, and Al₂O₃'s and HfO₂'s on silicon 0.9 to 2.3 eV too high. Nine of the alloy channels weren't compared, SiGe among them. The channel's gap, which the barrier for electrons subtracts, is unchecked, as are the density, the permittivity and the bonds.", "properties": {}}, "caveats": ["The potential feels no long-range field, and it sets where the ions near the interface end up, and so the interface's dipole. Melting eight pairs again in r²SCAN moved their mean barriers by up to 0.7 eV, and the standard errors leave that out.", "A stack has a gap if r²SCAN gives it over 0.3 eV at its one k-point. The others are averaged in, and the mean is unsound if they are the majority.", "By our own rule, a cell is partly crystallised if its cations' strongest Bragg peak is over half a perfect crystal's. Glassy ones have 0.15 to 0.4 of it, and some lie between.", "The hybrid's gaps of these glasses can miss those of real films by about 2 eV either way. Silica's is 9.9 eV against a measured 8.9 (Afanas'ev and Stesmans, 2000)."], "this_stack": {"electron_barrier_ev": 4.714, "hole_barrier_ev": 3.493, "r2scan_gap_at_one_k_point_ev": 0.089}, "mean_of_all_stacks": {"electron_barrier_ev": 3.547, "hole_barrier_ev": 4.659, "percent_with_a_gap": 70.0}, "partly_crystallised": false, "strongest_bragg_peak_of_the_cations": 0.137, "mean_atom_of_the_channel_faces": {"bonds_to_insulator_anions": 2.062, "bonds_to_insulator_cations": 0.062, "bonds_along_the_face": 0.0, "share_with_under_four_bonds": 0.0}, "largest_force_left_ev_angstrom": 0.121, "quench_ps": 13.8, "structure_from_learned_potential": {"lattice_angstrom": [[10.88, 0.0, 0.0], [0.0, 10.88, 0.0], [0.0, 0.0, 33.571]], "sites_fractional": [["Si", 0.0175, 0.9838, 0.4075], ["Si", 0.2193, 0.2067, 0.4077], ["Si", 0.9847, 0.4716, 0.4036], ["Si", 0.2544, 0.7649, 0.4028], ["Si", 0.476, 0.9607, 0.4053], ["Si", 0.7799, 0.265, 0.4016], ["Si", 0.5124, 0.4982, 0.4073], ["Si", 0.791, 0.7857, 0.4045], ["Si", 0.1301, 0.3647, 0.3661], ["Si", 0.3776, 0.1194, 0.3677], ["Si", 0.1268, 0.8731, 0.3597], ["Si", 0.3716, 0.6153, 0.3679], ["Si", 0.6316, 0.3753, 0.3639], ["Si", 0.8834, 0.1126, 0.3654], ["Si", 0.6286, 0.8694, 0.3646], ["Si", 0.8797, 0.6239, 0.3659], ["Si", 0.9994, 0.2462, 0.3246], ["Si", 0.2543, 0.0025, 0.3233], ["Si", 0.999, 0.7464, 0.3231], ["Si", 0.2485, 0.4963, 0.3255], ["Si", 0.4999, 0.2486, 0.326], ["Si", 0.7479, 0.0011, 0.3244], ["Si", 0.4976, 0.7436, 0.3257], ["Si", 0.7516, 0.504, 0.324], ["Si", 0.125, 0.125, 0.2836], ["Si", 0.375, 0.375, 0.2836], ["Si", 0.125, 0.625, 0.2836], ["Si", 0.375, 0.875, 0.2836], ["Si", 0.625, 0.125, 0.2836], ["Si", 0.875, 0.375, 0.2836], ["Si", 0.625, 0.625, 0.2836], ["Si", 0.875, 0.875, 0.2836], ["Si", 0.0, 0.0, 0.2431], ["Si", 0.25, 0.25, 0.2431], ["Si", 0.0, 0.5, 0.2431], ["Si", 0.25, 0.75, 0.2431], ["Si", 0.5, 0.0, 0.2431], ["Si", 0.75, 0.25, 0.2431], ["Si", 0.5, 0.5, 0.2431], ["Si", 0.75, 0.75, 0.2431], ["Si", 0.125, 0.375, 0.2025], ["Si", 0.375, 0.125, 0.2025], ["Si", 0.125, 0.875, 0.2025], ["Si", 0.375, 0.625, 0.2025], ["Si", 0.625, 0.375, 0.2025], ["Si", 0.875, 0.125, 0.2025], ["Si", 0.625, 0.875, 0.2025], ["Si", 0.875, 0.625, 0.2025], ["Si", 0.0, 0.25, 0.162], ["Si", 0.25, 0.0, 0.162], ["Si", 0.0, 0.75, 0.162], ["Si", 0.25, 0.5, 0.162], ["Si", 0.5, 0.25, 0.162], ["Si", 0.75, 0.0, 0.162], ["Si", 0.5, 0.75, 0.162], ["Si", 0.75, 0.5, 0.162], ["Si", 0.125, 0.125, 0.1215], ["Si", 0.375, 0.375, 0.1215], ["Si", 0.125, 0.625, 0.1215], ["Si", 0.375, 0.875, 0.1215], ["Si", 0.625, 0.125, 0.1215], ["Si", 0.875, 0.375, 0.1215], ["Si", 0.625, 0.625, 0.1215], ["Si", 0.875, 0.875, 0.1215], ["Si", 0.9997, 0.0041, 0.0799], ["Si", 0.2468, 0.2523, 0.0786], ["Si", 0.001, 0.4977, 0.0809], ["Si", 0.2495, 0.752, 0.0817], ["Si", 0.4993, 0.0021, 0.0823], ["Si", 0.7547, 0.2464, 0.0826], ["Si", 0.4992, 0.5007, 0.0814], ["Si", 0.7493, 0.7514, 0.0811], ["Si", 0.117, 0.3732, 0.0363], ["Si", 0.3821, 0.1291, 0.0408], ["Si", 0.1295, 0.8816, 0.0412], ["Si", 0.3774, 0.6293, 0.0418], ["Si", 0.6307, 0.3739, 0.0451], ["Si", 0.876, 0.1294, 0.0384], ["Si", 0.6225, 0.8776, 0.0419], ["Si", 0.8804, 0.6308, 0.0421], ["Si", 0.9589, 0.2802, 0.993], ["Si", 0.2772, 0.9854, 0.0018], ["Si", 0.0193, 0.7439, 0.0017], ["Si", 0.2282, 0.5294, 0.0039], ["Si", 0.5358, 0.2315, 0.0033], ["Si", 0.7302, 0.0174, 0.0017], ["Si", 0.478, 0.776, 0.0012], ["Si", 0.7613, 0.4912, 0.0057], ["B", 0.7962, 0.1698, 0.8533], ["B", 0.5716, 0.0682, 0.736], ["B", 0.7805, 0.3499, 0.8107], ["B", 0.5518, 0.2699, 0.6028], ["B", 0.6312, 0.6458, 0.9476], ["O", 0.9984, 0.3018, 0.5381], ["O", 0.5823, 0.9353, 0.6032], ["O", 0.0271, 0.0017, 0.8381], ["N", 0.7428, 0.0538, 0.8615], ["B", 0.745, 0.7343, 0.8893], ["O", 0.0576, 0.8057, 0.7076], ["O", 0.1636, 0.3905, 0.8981], ["O", 0.3457, 0.0948, 0.5053], ["B", 0.0466, 0.7983, 0.7479], ["B", 0.8472, 0.8588, 0.9454], ["O", 0.6773, 0.5576, 0.9723], ["O", 0.474, 0.9215, 0.5168], ["O", 0.377, 0.3216, 0.7025], ["B", 0.9874, 0.4376, 0.735], ["B", 0.4287, 0.3467, 0.548], ["O", 0.9433, 0.8112, 0.9663], ["O", 0.1124, 0.0156, 0.7116], ["B", 0.1221, 0.6428, 0.7935], ["O", 0.1014, 0.2719, 0.6228], ["N", 0.4141, 0.1917, 0.8456], ["B", 0.0729, 0.02, 0.7505], ["O", 0.0063, 0.0616, 0.9064], ["B", 0.9885, 0.5344, 0.487], ["O", 0.4995, 0.1499, 0.7221], ["B", 0.2514, 0.161, 0.4893], ["N", 0.9358, 0.1215, 0.6309], ["B", 0.2627, 0.6875, 0.8458], ["B", 0.63, 0.8747, 0.7818], ["O", 0.5311, 0.7649, 0.4733], ["B", 0.997, 0.9082, 0.8124], ["O", 0.7361, 0.7324, 0.8489], ["O", 0.071, 0.1274, 0.5727], ["O", 0.8792, 0.3703, 0.4169], ["O", 0.6355, 0.9814, 0.7479], ["O", 0.5354, 0.3028, 0.5637], ["B", 0.085, 0.2433, 0.7526], ["B", 0.301, 0.443, 0.6008], ["B", 0.1378, 0.8521, 0.4698], ["B", 0.2611, 0.8915, 0.8708], ["O", 0.5309, 0.5232, 0.6745], ["O", 0.3292, 0.985, 0.8544], ["B", 0.0996, 0.9099, 0.6896], ["O", 0.4388, 0.0634, 0.5681], ["B", 0.7157, 0.2812, 0.4776], ["O", 0.8584, 0.3913, 0.9876], ["O", 0.5134, 0.3636, 0.8346], ["B", 0.8955, 0.3649, 0.8708], ["O", 0.8959, 0.8857, 0.414], ["B", 0.0332, 0.1729, 0.6098], ["O", 0.9959, 0.3306, 0.7566], ["B", 0.4872, 0.2767, 0.7124], ["N", 0.0442, 0.5278, 0.4471], ["B", 0.0878, 0.4886, 0.6997], ["O", 0.5888, 0.345, 0.7136], ["B", 0.8036, 0.7928, 0.8204], ["O", 0.1494, 0.9104, 0.8882], ["B", 0.5127, 0.8887, 0.4799], ["B", 0.9048, 0.3432, 0.5152], ["O", 0.0778, 0.9452, 0.4533], ["O", 0.5643, 0.2683, 0.8993], ["O", 0.3253, 0.3622, 0.5707], ["O", 0.3761, 0.8788, 0.9874], ["B", 0.8458, 0.748, 0.6306], ["O", 0.299, 0.3702, 0.8114], ["O", 0.4937, 0.3099, 0.9653], ["O", 0.0931, 0.5953, 0.913], ["O", 0.5785, 0.1511, 0.6129], ["O", 0.5393, 0.79, 0.7673], ["O", 0.5942, 0.5995, 0.4314], ["O", 0.8627, 0.6261, 0.6355], ["B", 0.7649, 0.4815, 0.7492], ["B", 0.1021, 0.6399, 0.462], ["O", 0.0491, 0.6391, 0.5007], ["B", 0.4781, 0.3199, 0.925], ["B", 0.3975, 0.3121, 0.8271], ["O", 0.6723, 0.6536, 0.9097], ["O", 0.2073, 0.4476, 0.6956], ["B", 0.5135, 0.267, 0.8621], ["O", 0.8136, 0.2669, 0.5029], ["B", 0.684, 0.9038, 0.6247], ["O", 0.6312, 0.1237, 0.9887], ["O", 0.3602, 0.8669, 0.4145], ["O", 0.7491, 0.8285, 0.7856], ["N", 0.8823, 0.2353, 0.8797], ["O", 0.1603, 0.522, 0.7934], ["O", 0.677, 0.5378, 0.7257], ["B", 0.0583, 0.9916, 0.8773], ["O", 0.1288, 0.9093, 0.6501], ["N", 0.104, 0.8378, 0.5822], ["B", 0.1344, 0.8455, 0.546], ["O", 0.4157, 0.3729, 0.5086], ["O", 0.5859, 0.94, 0.8171], ["O", 0.2372, 0.2735, 0.9543], ["O", 0.2844, 0.1365, 0.902], ["O", 0.0596, 0.1314, 0.7684], ["B", 0.0711, 0.1976, 0.5395], ["O", 0.7442, 0.9938, 0.6478], ["N", 0.0364, 0.9098, 0.7713], ["O", 0.1969, 0.2611, 0.735], ["O", 0.1402, 0.1726, 0.5068], ["B", 0.4897, 0.4605, 0.642], ["N", 0.1312, 0.6486, 0.985], ["O", 0.7254, 0.7874, 0.6247], ["O", 0.5496, 0.3524, 0.6329], ["O", 0.9245, 0.8154, 0.8273], ["O", 0.9028, 0.4662, 0.5052], ["B", 0.4171, 0.0263, 0.5299], ["O", 0.3129, 0.8057, 0.7525], ["B", 0.0731, 0.4745, 0.9004], ["O", 0.1729, 0.8585, 0.5095], ["O", 0.821, 0.8141, 0.9087], ["O", 0.3117, 0.7751, 0.8696], ["B", 0.9517, 0.174, 0.9114], ["O", 0.9709, 0.2248, 0.9486], ["O", 0.2715, 0.2169, 0.4531], ["B", 0.3391, 0.104, 0.8674], ["B", 0.0851, 0.394, 0.6167], ["B", 0.4998, 0.3766, 0.4786], ["B", 0.0595, 0.8557, 0.6206], ["B", 0.5343, 0.0483, 0.5941], ["B", 0.8437, 0.055, 0.639], ["B", 0.6619, 0.9989, 0.8398], ["O", 0.621, 0.3563, 0.4876], ["B", 0.6183, 0.7052, 0.4516], ["O", 0.0492, 0.682, 0.7637], ["O", 0.2217, 0.0581, 0.9642], ["B", 0.1601, 0.5898, 0.9471], ["O", 0.3922, 0.5036, 0.6212], ["N", 0.1732, 0.7388, 0.4473], ["O", 0.1017, 0.1166, 0.4086], ["O", 0.7774, 0.952, 0.9609], ["O", 0.8476, 0.4172, 0.837], ["O", 0.5427, 0.7254, 0.9606], ["B", 0.247, 0.1588, 0.9401], ["O", 0.0451, 0.572, 0.6724], ["O", 0.3798, 0.3748, 0.9093], ["O", 0.183, 0.4691, 0.6098], ["O", 0.7142, 0.216, 0.4427], ["O", 0.8824, 0.505, 0.7383], ["B", 0.2558, 0.3437, 0.7119], ["O", 0.7569, 0.2296, 0.8187], ["O", 0.4564, 0.4079, 0.4417], ["O", 0.9711, 0.4476, 0.6202], ["O", 0.7297, 0.4038, 0.7782], ["B", 0.4229, 0.7994, 0.7602], ["B", 0.2611, 0.385, 0.9287], ["B", 0.9606, 0.5514, 0.643], ["N", 0.2529, 0.4991, 0.9548], ["B", 0.5974, 0.4708, 0.7044], ["O", 0.7343, 0.7524, 0.4487], ["O", 0.5307, 0.9764, 0.4508], ["O", 0.3131, 0.572, 0.8418], ["B", 0.2593, 0.4885, 0.8165], ["O", 0.9369, 0.8324, 0.6302], ["O", 0.1624, 0.7197, 0.823], ["O", 0.9533, 0.4479, 0.8943]]}, "structure_after_r2scan": {"lattice_angstrom": [[10.88, 0.0, 0.0], [0.0, 10.88, 0.0], [0.0, 0.0, 33.571]], "sites_fractional": [["Si", 0.0222, 0.9824, 0.4079], ["Si", 0.2186, 0.2079, 0.4041], ["Si", 0.9849, 0.4751, 0.4039], ["Si", 0.2539, 0.7671, 0.4029], ["Si", 0.474, 0.9648, 0.4047], ["Si", 0.7761, 0.2724, 0.4028], ["Si", 0.5099, 0.5036, 0.4078], ["Si", 0.7913, 0.791, 0.4048], ["Si", 0.1281, 0.3685, 0.3654], ["Si", 0.3785, 0.1212, 0.3659], ["Si", 0.1267, 0.8726, 0.3585], ["Si", 0.3713, 0.6179, 0.3673], ["Si", 0.6288, 0.3798, 0.364], ["Si", 0.8768, 0.1205, 0.3647], ["Si", 0.628, 0.8722, 0.3648], ["Si", 0.879, 0.6272, 0.3666], ["Si", 0.9993, 0.2477, 0.3246], ["Si", 0.2543, 0.0027, 0.3231], ["Si", 0.9978, 0.7462, 0.3231], ["Si", 0.2488, 0.4971, 0.3251], ["Si", 0.5013, 0.2506, 0.3254], ["Si", 0.7482, 0.0012, 0.3245], ["Si", 0.4987, 0.7455, 0.3257], ["Si", 0.7525, 0.5055, 0.3245], ["Si", 0.125, 0.125, 0.2836], ["Si", 0.375, 0.375, 0.2836], ["Si", 0.125, 0.625, 0.2836], ["Si", 0.375, 0.875, 0.2836], ["Si", 0.625, 0.125, 0.2836], ["Si", 0.875, 0.375, 0.2836], ["Si", 0.625, 0.625, 0.2836], ["Si", 0.875, 0.875, 0.2836], ["Si", 0.0, 0.0, 0.2431], ["Si", 0.25, 0.25, 0.2431], ["Si", 0.0, 0.5, 0.2431], ["Si", 0.25, 0.75, 0.2431], ["Si", 0.5, 0.0, 0.2431], ["Si", 0.75, 0.25, 0.2431], ["Si", 0.5, 0.5, 0.2431], ["Si", 0.75, 0.75, 0.2431], ["Si", 0.125, 0.375, 0.2025], ["Si", 0.375, 0.125, 0.2025], ["Si", 0.125, 0.875, 0.2025], ["Si", 0.375, 0.625, 0.2025], ["Si", 0.625, 0.375, 0.2025], ["Si", 0.875, 0.125, 0.2025], ["Si", 0.625, 0.875, 0.2025], ["Si", 0.875, 0.625, 0.2025], ["Si", 0.0, 0.25, 0.162], ["Si", 0.25, 0.0, 0.162], ["Si", 0.0, 0.75, 0.162], ["Si", 0.25, 0.5, 0.162], ["Si", 0.5, 0.25, 0.162], ["Si", 0.75, 0.0, 0.162], ["Si", 0.5, 0.75, 0.162], ["Si", 0.75, 0.5, 0.162], ["Si", 0.125, 0.125, 0.1215], ["Si", 0.375, 0.375, 0.1215], ["Si", 0.125, 0.625, 0.1215], ["Si", 0.375, 0.875, 0.1215], ["Si", 0.625, 0.125, 0.1215], ["Si", 0.875, 0.375, 0.1215], ["Si", 0.625, 0.625, 0.1215], ["Si", 0.875, 0.875, 0.1215], ["Si", 0.9998, 0.0034, 0.0801], ["Si", 0.247, 0.251, 0.0787], ["Si", 0.0002, 0.497, 0.0808], ["Si", 0.2502, 0.7505, 0.0821], ["Si", 0.4986, 0.0023, 0.082], ["Si", 0.7537, 0.2472, 0.0819], ["Si", 0.5007, 0.4991, 0.0816], ["Si", 0.7494, 0.7508, 0.0813], ["Si", 0.1146, 0.3694, 0.0365], ["Si", 0.3804, 0.1281, 0.0396], ["Si", 0.1297, 0.8798, 0.0417], ["Si", 0.3756, 0.6247, 0.0422], ["Si", 0.6298, 0.3746, 0.0432], ["Si", 0.8735, 0.1254, 0.0379], ["Si", 0.6213, 0.8753, 0.0421], ["Si", 0.8791, 0.6304, 0.0418], ["Si", 0.9569, 0.2751, 0.9933], ["Si", 0.2774, 0.9794, 0.0016], ["Si", 0.0201, 0.7428, 0.0022], ["Si", 0.2252, 0.5256, 0.0049], ["Si", 0.5348, 0.2298, 0.002], ["Si", 0.7267, 0.0136, 0.001], ["Si", 0.4772, 0.7704, 0.0026], ["Si", 0.7639, 0.4913, 0.0041], ["B", 0.7689, 0.1595, 0.8591], ["B", 0.5133, 0.0843, 0.7455], ["B", 0.7382, 0.3351, 0.8152], ["B", 0.4903, 0.2718, 0.6054], ["B", 0.6316, 0.6439, 0.9462], ["O", 0.984, 0.3089, 0.5359], ["O", 0.5572, 0.9428, 0.5986], ["O", 0.0271, 0.9997, 0.8373], ["N", 0.7224, 0.0423, 0.8695], ["B", 0.741, 0.7376, 0.8884], ["O", 0.0782, 0.8114, 0.7059], ["O", 0.1434, 0.3744, 0.9028], ["O", 0.3151, 0.0868, 0.5025], ["B", 0.0573, 0.8021, 0.746], ["B", 0.8488, 0.8537, 0.9457], ["O", 0.6939, 0.5565, 0.9673], ["O", 0.4548, 0.9225, 0.5144], ["O", 0.3288, 0.3459, 0.7093], ["B", 0.9417, 0.4506, 0.7452], ["B", 0.3891, 0.3725, 0.5479], ["O", 0.9481, 0.8151, 0.9672], ["O", 0.0816, 0.0288, 0.7085], ["B", 0.1224, 0.6422, 0.7919], ["O", 0.0982, 0.2899, 0.6166], ["N", 0.3892, 0.1739, 0.8459], ["B", 0.0458, 0.0258, 0.748], ["O", 0.9862, 0.0529, 0.9061], ["B", 0.9854, 0.541, 0.4865], ["O", 0.4355, 0.1626, 0.7319], ["B", 0.2394, 0.1675, 0.4842], ["N", 0.9399, 0.1293, 0.6181], ["B", 0.2428, 0.674, 0.85], ["B", 0.6097, 0.8867, 0.7881], ["O", 0.5284, 0.7703, 0.4716], ["B", 0.9959, 0.9096, 0.8105], ["O", 0.7304, 0.7457, 0.8481], ["O", 0.0927, 0.1463, 0.5652], ["O", 0.8793, 0.3737, 0.4168], ["O", 0.5825, 0.0001, 0.7561], ["O", 0.4784, 0.3054, 0.5661], ["B", 0.0369, 0.2482, 0.7551], ["B", 0.2688, 0.4828, 0.6023], ["B", 0.14, 0.8532, 0.4702], ["B", 0.2419, 0.8747, 0.8764], ["O", 0.5071, 0.5245, 0.6769], ["O", 0.3173, 0.9661, 0.8621], ["B", 0.0921, 0.9216, 0.6872], ["O", 0.4011, 0.0593, 0.5658], ["B", 0.6959, 0.288, 0.479], ["O", 0.8618, 0.3904, 0.9875], ["O", 0.4846, 0.3481, 0.834], ["B", 0.8709, 0.3579, 0.8714], ["O", 0.8961, 0.8928, 0.4141], ["B", 0.0409, 0.1872, 0.6015], ["O", 0.9508, 0.3365, 0.7626], ["B", 0.4333, 0.2873, 0.719], ["N", 0.0449, 0.5311, 0.4472], ["B", 0.0307, 0.4977, 0.7062], ["O", 0.5426, 0.3429, 0.7166], ["B", 0.7961, 0.81, 0.8201], ["O", 0.1262, 0.897, 0.89], ["B", 0.5041, 0.893, 0.4788], ["B", 0.8903, 0.355, 0.5141], ["O", 0.0828, 0.948, 0.4529], ["O", 0.545, 0.2527, 0.8977], ["O", 0.292, 0.4227, 0.5673], ["O", 0.3766, 0.873, 0.9881], ["B", 0.8313, 0.7617, 0.625], ["O", 0.2667, 0.3552, 0.816], ["O", 0.492, 0.3087, 0.9641], ["O", 0.0767, 0.5817, 0.9162], ["O", 0.5197, 0.1529, 0.615], ["O", 0.5401, 0.7866, 0.7725], ["O", 0.5957, 0.6014, 0.432], ["O", 0.8445, 0.6381, 0.6259], ["B", 0.7242, 0.477, 0.7578], ["B", 0.1023, 0.6427, 0.4623], ["O", 0.0463, 0.6447, 0.5006], ["B", 0.4653, 0.3098, 0.9241], ["B", 0.3677, 0.2965, 0.8294], ["O", 0.6592, 0.6629, 0.9074], ["O", 0.1461, 0.4519, 0.6979], ["B", 0.4899, 0.2504, 0.861], ["O", 0.7931, 0.2833, 0.5045], ["B", 0.6698, 0.9211, 0.6152], ["O", 0.6293, 0.1209, 0.9875], ["O", 0.3577, 0.8715, 0.4133], ["O", 0.7365, 0.8653, 0.7888], ["N", 0.8613, 0.2289, 0.882], ["O", 0.1513, 0.5188, 0.7923], ["O", 0.6431, 0.5292, 0.7309], ["B", 0.0437, 0.9845, 0.8775], ["O", 0.1167, 0.924, 0.6474], ["N", 0.0841, 0.8405, 0.5811], ["B", 0.1226, 0.849, 0.5459], ["O", 0.3861, 0.3865, 0.5072], ["O", 0.5603, 0.9358, 0.8249], ["O", 0.2308, 0.2587, 0.9569], ["O", 0.2422, 0.1349, 0.8991], ["O", 0.0079, 0.1317, 0.7658], ["B", 0.0689, 0.2156, 0.5331], ["O", 0.7341, 0.0209, 0.6307], ["N", 0.0372, 0.9118, 0.7693], ["O", 0.1504, 0.2691, 0.739], ["O", 0.127, 0.2034, 0.4971], ["B", 0.4487, 0.4696, 0.6458], ["N", 0.1303, 0.6447, 0.986], ["O", 0.7144, 0.8056, 0.6161], ["O", 0.483, 0.3513, 0.6361], ["O", 0.9197, 0.8183, 0.8238], ["O", 0.8934, 0.4765, 0.5027], ["B", 0.3895, 0.023, 0.5274], ["O", 0.3194, 0.7376, 0.7569], ["B", 0.057, 0.4624, 0.9022], ["O", 0.1687, 0.8588, 0.51], ["O", 0.8263, 0.8027, 0.9097], ["O", 0.2877, 0.7561, 0.8766], ["B", 0.9367, 0.1674, 0.9119], ["O", 0.965, 0.2171, 0.949], ["O", 0.2781, 0.2164, 0.4484], ["B", 0.3137, 0.09, 0.8692], ["B", 0.0631, 0.4098, 0.6174], ["B", 0.4757, 0.3797, 0.4792], ["B", 0.0441, 0.8665, 0.6198], ["B", 0.4942, 0.0503, 0.593], ["B", 0.8418, 0.0701, 0.6246], ["B", 0.6376, 0.9918, 0.8481], ["O", 0.5915, 0.3459, 0.4903], ["B", 0.6178, 0.7097, 0.4514], ["O", 0.057, 0.6846, 0.7606], ["O", 0.2209, 0.0408, 0.962], ["B", 0.1514, 0.579, 0.9484], ["O", 0.3597, 0.5308, 0.6258], ["N", 0.1749, 0.7408, 0.4474], ["O", 0.1007, 0.1164, 0.4062], ["O", 0.7726, 0.9428, 0.9611], ["O", 0.8052, 0.4067, 0.8402], ["O", 0.5408, 0.7128, 0.9632], ["B", 0.2301, 0.1475, 0.9395], ["O", 0.9757, 0.5746, 0.679], ["O", 0.3627, 0.3603, 0.9097], ["O", 0.15, 0.4999, 0.613], ["O", 0.7045, 0.228, 0.443], ["O", 0.8418, 0.5203, 0.7549], ["B", 0.2043, 0.3564, 0.7165], ["O", 0.7185, 0.215, 0.8249], ["O", 0.4457, 0.4164, 0.4412], ["O", 0.9444, 0.4466, 0.623], ["O", 0.6873, 0.3837, 0.7815], ["B", 0.4263, 0.7631, 0.765], ["B", 0.2472, 0.3718, 0.931], ["B", 0.9244, 0.5561, 0.6428], ["N", 0.2433, 0.4872, 0.9562], ["B", 0.563, 0.4667, 0.7081], ["O", 0.7342, 0.757, 0.4487], ["O", 0.5258, 0.9829, 0.4504], ["O", 0.2838, 0.5544, 0.8477], ["B", 0.2359, 0.4766, 0.8195], ["O", 0.9236, 0.8427, 0.6316], ["O", 0.1568, 0.7158, 0.8229], ["O", 0.9408, 0.4436, 0.8896]]}, "definitions": "The barrier for holes is the channel's valence edge less the insulator's, and that for electrons is the insulator's conduction edge less the channel's. By our own rule, the glass's valence edge passes over one filled level for every 20 anions, which in oxides usually puts it 0.2 to 0.7 eV under the highest, and with nitrogen can put it further. Its conduction edge passes over up to as many empty levels that are spread over fewer than ten atoms.", "run_times": ["r²SCAN and HSE06 on the channel's crystal in our DFT code (8 atoms): 26 s on 16 vCPUs (Intel Xeon).", "melt, quench and vibrations of the glass with PET-MAD, 6 runs (136 atoms): 3,116 to 3,662 s each on 4 vCPUs (AMD EPYC).", "r²SCAN relaxation of the glass in our DFT code, 6 runs (136 atoms): 267 to 614 s each on 16 vCPUs (AMD EPYC).", "levels of the glass in our DFT code, once with HSE06 and twice with dielectric-dependent PBE0, 6 runs (136 atoms): 263 to 459 s each on 16 vCPUs (AMD EPYC, Intel Xeon).", "melt and quench of the insulator on the channel with PET-MAD, 10 runs (249 atoms): 775 to 1,265 s each on 16 vCPUs (AMD EPYC, Intel Xeon).", "r²SCAN relaxation of the stack in our DFT code, 10 runs (249 atoms): 181 to 409 s each on 16 vCPUs (AMD EPYC, Intel Xeon)."]}